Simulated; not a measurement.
{"formula": "MgHgTe2", "space_group": "C2/c", "property": "spin–orbit splittings at the band edges", "method": {"name": "r²SCAN with spin–orbit coupling", "program": "dft", "known_error": "In our tests on 11 semiconductors with no atom heavier than tellurium, r²SCAN's split-off energies were typically 5% under the measured ones (in Carrier and Wei, arXiv:cond-mat/0403409), while its gaps are usually too narrow, and its spin splittings have had only one test against measurement (Sakano et al., arXiv:1205.3005)."}, "notes": ["The bands, and so the gap, were made self-consistent with spin–orbit coupling, with no atom moved.", "The crystal has an inversion, which with time reversal keeps every level twofold, so no band's spins are split.", "Coordinates of k are in the reciprocal axes of the conventional cell.", "The remaining notes are on the crystal's structure and ground state.", "The gap in r²SCAN+rVV10 is typically 20 to 30% too narrow, by our tests."], "caution": "The crystal's structure or ground state is in some doubt; see the notes after the results.", "values": {"r²SCAN_gap_without_the_coupling_eV": 1.57, "r²SCAN_gap_with_the_coupling_eV": 1.46, "valence_top_at": "near k = (0.04, 0, 0.31)", "conduction_bottom_at": "near k = (0.54, 0.43, −0.23)", "valence_spin_splitting_meV": 0, "valence_spin_splitting_coefficient_α_eV_Å": 0, "conduction_spin_splitting_meV": 0, "conduction_spin_splitting_coefficient_α_eV_Å": 0}, "structure": {"cell": {"a": 7.536, "b": 4.807, "c": 14.109, "beta": 99.34}, "sites": [["Mg", "4e", 0, 0.2328, 0.25], ["Hg", "4c", 0.25, 0.25, 0], ["Te", "8f", 0.1783, 0.1132, 0.6328]], "relaxed_in": "r²SCAN+rVV10", "starting_structure": "a calculated one from the Alexandria database"}, "ground_state": {"method": "r²SCAN+rVV10", "program": "dft", "energy_above_hull_meV_per_atom": 56, "magnetic_order": "none"}, "notes_on_the_results": {"notes": ["Without the coupling, neither edge is a threefold level that lies clear of the other bands, so no split-off energy is given.", "The remaining notes are on the crystal's structure and ground state.", "Another structure of this formula, one from Alexandria in space group R3m, lies 45 meV per atom below the crystal."]}, "run_times": {"this_property": ["r²SCAN single point, 2 runs (8 atoms): 9 s (36 k-points) and 20 s (192 k-points) on 4 vCPUs (AMD EPYC).", "r²SCAN single point with band energies, 3 runs (8 atoms, 36 k-points): from 13 s (bands at 34 k-points) to 27 s (bands at 102 k-points) on 4 vCPUs (AMD EPYC), summing to 58 s.", "r²SCAN+SOC single point with band energies (8 atoms, 36 k-points, with a search for the band edges over many further k-points): 15 s on 16 vCPUs (AMD EPYC).", "Together these used 9.8 vCPU-minutes."]}}